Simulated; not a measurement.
{"formula": "YCu2Si2", "space_group": "I4/mmm", "property": "phonon-limited electrical resistivity", "method": {"name": "Harmonic phonons and their coupling to the electrons by linear response in r²SCAN, without spin–orbit coupling, and then the Boltzmann equation, whose result our own script scales to the converged plasma energy", "program": "dft", "known_error": "In our tests it gave 0.35 to 1.6 times the measured resistivities of 37 compounds, and typically 0.85 times."}, "notes": ["The mesh of phonons stands for a supercell 11 Å wide. The electrons' smearing of 0.4 eV, with which the phonons were calculated, can hide a weak charge-density wave. For the sums over the Fermi surface, the phonons and their coupling were interpolated onto a much denser mesh.", "The resistivity that is given without an axis is the inverse of the conductivity's mean over directions, the mean free path is a mean too, and the plasma energy a root mean square.", "In our tests on 20 superconductors, λ in r²SCAN was typically 1.5 times the value inferred from experiment."], "caution": "Some of these results are doubtful; see the notes after them.", "values": {"resistivity_300K_microohm_cm": 9.9, "resistivity_by_axis_300K_microohm_cm": {"a": 10, "c": 9.6}, "resistivity_rise_300K_percent_per_K": 0.39, "resistivity_77K_microohm_cm": 1.2, "resistivity_of_8nm_wire_along_best_of_three_axes_300K_microohm_cm": 26, "current_weighted_mean_free_path_300K_nm": 17, "drude_lifetime_300K_fs": 19, "electronic_thermal_conductivity_by_wiedemann_franz_300K_W_per_m_K": 74, "plasma_energy_eV": 5.1, "plasma_energy_by_axis_eV": {"a": 5.1, "c": 5.1}, "root_mean_square_fermi_speed_1e6_m_per_s": 0.82, "states_of_both_spins_at_fermi_level_per_eV_per_atom": 0.23, "electron_phonon_coupling_lambda": 0.22, "transport_electron_phonon_coupling": 0.24, "phonon_energy_below_which_half_of_the_transport_coupling_lies_meV": 19, "phonon_energy_below_which_half_of_the_resistivity_at_77K_lies_meV": 16}, "structure": {"cell": {"a": 3.963, "c": 9.922}, "sites": [["Y", "2a", 0, 0, 0], ["Cu", "4d", 0, 0.5, 0.25], ["Si", "4e", 0, 0, 0.3816]], "relaxed_in": "r²SCAN", "starting_structure": "a calculated one from the Materials Project"}, "ground_state": {"method": "r²SCAN", "program": "dft", "energy_above_hull_meV_per_atom": 0, "magnetic_order": "none"}, "notes_on_the_results": {"notes": ["In μΩ cm, the resistivity is 1207 times the transport coupling, λ_tr, over the square of the plasma energy in eV, times 0.92 for how fully 300 K excites the phonons, and times 0.99 for the rest: the current favours the states that scatter least, and the bands change within kT of the Fermi level. The rise with temperature and the value at 77 K are by Ziman's formula, which at 77 K lay 10 to 80% above the full Boltzmann equation in our tests.", "The wire is a square one along c, the best of three directions at right angles, whose walls scatter every electron diffusely. Wires in other directions may differ: in our two tests on cubic metals, they gave up to 7% more in NiAl, and about twice as much in ReO₃.", "The mean free path isn't scaled to the converged plasma energy, and its convergence with the mesh for the Fermi surface wasn't checked. With an eighth of the points on the mesh for the Fermi surface, the resistivity comes out 2% lower, and the wire's differs by 1%. The full mesh's density of states is within 3% of the converged one. The phonons' own mesh wasn't refined. At q = (0.5, 0, 0.5) in the reciprocal axes of the cell that is given, where a distortion would double the primitive cell, the phonons are merely interpolated, so an instability there could be missed."]}, "run_times": {"this_property": ["r²SCAN single point, 2 runs (5 atoms): 3 s (128 k-points) and 15 s (1,125 k-points) on 4 vCPUs (Intel Xeon).", "r²SCAN relaxation (5 atoms, 512 k-points, 5 steps): 15 s on 4 vCPUs (Intel Xeon Platinum 8259CL).", "r²SCAN DFPT electron–phonon coupling with its ground state, Boltzmann resistivity and Eliashberg equations (5 atoms, 432 k-points, 16-point q-mesh, 8,192-point fine k- and q-mesh): 74 min on 16 vCPUs (Intel Xeon).", "Together these used 20 vCPU-hours."]}}